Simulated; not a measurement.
{"formula": "ZrCd", "space_group": "P4/nmm", "property": "relaxed structure and formation energy", "method": {"name": "r²SCAN", "program": "dft", "known_error": "On alloys and other crystals with few anions or none in our tests, it missed measured formation enthalpies by 0.05 eV per atom and volumes by 1.5% on average. Its competing phases and elements may have used one too. Put on one zero, their energies agreed within 0.13 meV per atom in nine of ten, but about one magnetic run in fifty ended in another state."}, "notes": ["A learned potential took the relaxation's first steps, and DFT finished it. No distortion of lower symmetry was looked for, except any that an order of spins or orbitals brings, so the crystal may be unstable against one.", "The hull is built from a list of measured and predicted phases of these elements, in the same method. Most of those were relaxed by a learned potential and then loosely by DFT, which in a few left the potential's cell as it was.", "In our tests the cohesive energies of 22 transition metals missed by 0.4 eV per atom on average, and a compound carries its elements' errors in proportion.", "The states at the Fermi level are averaged over about 0.1 eV.", "The formation energy is relative to ω-Zr (lower in r²SCAN than its usual form) and hcp Cd.", "A real form can lie above another if it is made at high pressure or temperature. DFT can also misrank two forms, as r²SCAN puts rutile above anatase, and hcp Co above bcc."], "values": {"formation_energy_eV_per_atom": -0.135, "energy_above_hull_meV_per_atom": 10, "cohesive_energy_eV_per_atom": 3.51, "band_gap_eV": 0.0, "states_at_fermi_level_per_eV_per_atom": 0.7, "unenhanced_sommerfeld_coefficient_mJ_per_K2_per_mol_of_atoms": 1.65, "density_g_per_cm3": 7.75, "volume_Å3_per_atom": 21.81, "magnetic_order": "none", "dimensions_of_bonding": 3, "is_polar": false, "nearest_neighbours_Å": {"Cd–Cd": 3.04, "Zr–Zr": 3.14}, "neighbours": {"Zr": "8 Zr (4 at 3.14 and 4 at 3.19 Å) and 4 Cd at 3.16 Å [cuboctahedron]", "Cd": "8 Cd (4 at 3.04 and 4 at 3.14 Å) and 4 Zr at 3.16 Å [cuboctahedron]"}, "lowest_mixture_of_other_formulas": [{"formula": "Zr3Cd4", "space_group": "I4/mmm", "share_of_atoms": 0.583, "formation_energy_eV_per_atom": -0.142, "structure_is_from": "Alexandria"}, {"formula": "Zr3Cd2", "space_group": "I4/mmm", "share_of_atoms": 0.417, "formation_energy_eV_per_atom": -0.138, "structure_is_from": "Alexandria"}], "energy_above_that_mixture_meV_per_atom": 6}, "structure": {"origin_choice": 2, "cell": {"a": 3.141, "c": 8.846}, "sites": [["Zr", "2c", 0.25, 0.25, 0.1292], ["Cd", "2c", 0.25, 0.25, 0.617]], "relaxed_in": "r²SCAN", "before_relaxation": {"source": "a calculated one from the Materials Project", "space_group": "P4/nmm", "origin_choice": 2, "cell": {"a": 3.103, "c": 9.073}, "sites": [["Zr", "2c", 0.25, 0.25, 0.1265], ["Cd", "2c", 0.25, 0.25, 0.6188]]}}, "notes_on_the_results": {"notes": ["The crystal lies 10 meV per atom above another structure of this formula, one built by analogy with a form of ZrHg, in space group P4/mmm. That structure has a formation energy of −0.145 eV per atom and 21.6 Å³ per atom, and is listed with 2 atoms in its primitive cell. On its own mesh of k-points, that structure's gap is zero in r²SCAN.", "The relaxed crystal is itself among the listed phases, one from the Materials Project, and the Materials Project or the COD lists a sample in its space group.", "No lower state came from starting with parallel or opposed spins."]}, "run_times": {"relaxation_and_ground_state": ["r²SCAN single point, 11 runs: from 6 s (4 atoms, 384 k-points, light settings) to 19 s (8 atoms, 196 k-points, spin-polarised, light settings) on 4 vCPUs (AMD EPYC), summing to 2.1 min.", "r²SCAN relaxation (4 atoms, 432 k-points, 6 steps): 17 s on 4 vCPUs (AMD EPYC).", "r²SCAN relaxation (4 atoms, 2,420 k-points, 6 steps): 16 s on 16 vCPUs (AMD EPYC).", "r²SCAN single point with band energies (4 atoms, 486 k-points, bands at 234 k-points): 13 s on 4 vCPUs (AMD EPYC).", "Together these used 15 vCPU-minutes."]}}